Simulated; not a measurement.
{"material": "amorphous Ba₀.₅Y₀.₅O₁.₀₇N₀.₁₂ on Si", "family": "amorphous insulators on silicon, germanium and other cubic channels", "design": {"channel": "Si", "host": "Y", "guest": "Ba", "share": 0.5, "nitrogen": 0.1}, "what": "one periodic stack of amorphous Ba₀.₅Y₀.₅O₁.₀₇N₀.₁₂ and Si(001), with two interfaces", "formula": "Ba23Y23N7O63Si88", "method": "A stack is periodic, with two abrupt interfaces on Si(001), and has no native oxide, interlayer, hydrogen or fixed charge. The insulator has just enough extra anions to take the electrons of the faces' cut bonds. The insulator was melted and quenched between the faces by the learned potential PET-MAD, with every mass set to 25 u, under restraints that keep the channel whole, its back bonds free of anions, the anions apart and the film unpolarised. Then r²SCAN relaxed it for up to about eight steps at one k-point, with the channel's inner planes held, and lined up the two sides by the potentials at their atoms. The insulator's edges are medians over 6 cells of the glass alone, which PET-MAD quenched and r²SCAN relaxed. They are from PBE0 with 1/ε∞ of exact exchange, in one snapshot of PET-MAD's zero-point and 300 K vibrations. The channel's edges are HSE06's at r²SCAN's lattice, with the valence edge raised as spin–orbit coupling raises r²SCAN's. The code is our DFT code, but for the channel's lattice and spin–orbit shift and the glass's ε∞, which are VASP's.", "check_against_measurements": {"summary": "This method failed its check, against internal photoemission from one group on 12 channels and photoemission from seven groups on silicon. Between channels, a change in the insulator's conduction edge over the channel's valence edge was 0.68 eV off (root mean square), where 0.5 was allowed and predicting no change gives 0.70. A change of insulator was 0.69 eV off for electrons, against 0.64, and 0.87 for holes, against 0.92. Without silica, both were about twice as far off as predicting no change. Against internal photoemission, the conduction edges of insulators other than silica lay 0.5 eV too low on silicon, on average, and 0.5 eV too high on germanium. Barriers for holes were 0.7 eV too high on average, and Al₂O₃'s and HfO₂'s on silicon 0.9 to 2.3 eV too high. Nine of the alloy channels weren't compared, SiGe among them. The channel's gap, which the barrier for electrons subtracts, is unchecked, as are the density, the permittivity and the bonds.", "properties": {}}, "caveats": ["The potential feels no long-range field, and it sets where the ions near the interface end up, and so the interface's dipole. Melting eight pairs again in r²SCAN moved their mean barriers by up to 0.7 eV, and the standard errors leave that out.", "A stack has a gap if r²SCAN gives it over 0.3 eV at its one k-point. The others are averaged in, and the mean is unsound if they are the majority.", "By our own rule, a cell is partly crystallised if its cations' strongest Bragg peak is over half a perfect crystal's. Glassy ones have 0.15 to 0.4 of it, and some lie between.", "The hybrid's gaps of these glasses can miss those of real films by about 2 eV either way. Silica's is 9.9 eV against a measured 8.9 (Afanas'ev and Stesmans, 2000)."], "against_photoemission": "This very pair wasn't compared. In the check's Y₂O₃ on Si, the insulator's conduction edge over the channel's valence edge is 0.13 eV below the median of 2 series of measurements (whose values span 0.4 eV), and the barrier for holes is 0.14 eV below the median of 2 series of measurements (whose values span 0.8 eV). Nitrogen moves the valence edge, and this design may miss by another amount.", "this_stack": {"electron_barrier_ev": 0.915, "hole_barrier_ev": 1.232, "r2scan_gap_at_one_k_point_ev": 0.114}, "mean_of_all_stacks": {"electron_barrier_ev": 1.004, "hole_barrier_ev": 1.142, "percent_with_a_gap": 70.0}, "partly_crystallised": false, "strongest_bragg_peak_of_the_cations": 0.275, "mean_atom_of_the_channel_faces": {"bonds_to_insulator_anions": 2.0, "bonds_to_insulator_cations": 0.0, "bonds_along_the_face": 0.0, "share_with_under_four_bonds": 0.0}, "largest_force_left_ev_angstrom": 0.062, "quench_ps": 13.8, "structure_from_learned_potential": {"lattice_angstrom": [[10.88, 0.0, 0.0], [0.0, 10.88, 0.0], [0.0, 0.0, 34.826]], "sites_fractional": [["Si", 0.0167, 0.0148, 0.3875], ["Si", 0.2165, 0.2337, 0.3883], ["Si", 0.0137, 0.5291, 0.3899], ["Si", 0.2386, 0.7289, 0.3892], ["Si", 0.5166, 0.0343, 0.3932], ["Si", 0.7453, 0.2269, 0.3915], ["Si", 0.5122, 0.5114, 0.3944], ["Si", 0.7127, 0.7288, 0.3921], ["Si", 0.1135, 0.3782, 0.3514], ["Si", 0.3745, 0.1334, 0.3523], ["Si", 0.1351, 0.8773, 0.3511], ["Si", 0.3746, 0.6152, 0.3519], ["Si", 0.6303, 0.3753, 0.3552], ["Si", 0.8708, 0.1166, 0.35], ["Si", 0.6132, 0.8775, 0.3548], ["Si", 0.8664, 0.6311, 0.3522], ["Si", 0.9943, 0.2485, 0.3122], ["Si", 0.2549, 0.0036, 0.3121], ["Si", 1.0, 0.7534, 0.3132], ["Si", 0.2479, 0.4959, 0.3124], ["Si", 0.5028, 0.2559, 0.3135], ["Si", 0.7439, 0.9926, 0.3127], ["Si", 0.4953, 0.7489, 0.3135], ["Si", 0.7489, 0.4993, 0.3133], ["Si", 0.125, 0.125, 0.2733], ["Si", 0.375, 0.375, 0.2733], ["Si", 0.125, 0.625, 0.2733], ["Si", 0.375, 0.875, 0.2733], ["Si", 0.625, 0.125, 0.2733], ["Si", 0.875, 0.375, 0.2733], ["Si", 0.625, 0.625, 0.2733], ["Si", 0.875, 0.875, 0.2733], ["Si", 0.0, 0.0, 0.2343], ["Si", 0.25, 0.25, 0.2343], ["Si", 0.0, 0.5, 0.2343], ["Si", 0.25, 0.75, 0.2343], ["Si", 0.5, 0.0, 0.2343], ["Si", 0.75, 0.25, 0.2343], ["Si", 0.5, 0.5, 0.2343], ["Si", 0.75, 0.75, 0.2343], ["Si", 0.125, 0.375, 0.1952], ["Si", 0.375, 0.125, 0.1952], ["Si", 0.125, 0.875, 0.1952], ["Si", 0.375, 0.625, 0.1952], ["Si", 0.625, 0.375, 0.1952], ["Si", 0.875, 0.125, 0.1952], ["Si", 0.625, 0.875, 0.1952], ["Si", 0.875, 0.625, 0.1952], ["Si", 0.0, 0.25, 0.1562], ["Si", 0.25, 0.0, 0.1562], ["Si", 0.0, 0.75, 0.1562], ["Si", 0.25, 0.5, 0.1562], ["Si", 0.5, 0.25, 0.1562], ["Si", 0.75, 0.0, 0.1562], ["Si", 0.5, 0.75, 0.1562], ["Si", 0.75, 0.5, 0.1562], ["Si", 0.125, 0.125, 0.1171], ["Si", 0.375, 0.375, 0.1171], ["Si", 0.125, 0.625, 0.1171], ["Si", 0.375, 0.875, 0.1171], ["Si", 0.625, 0.125, 0.1171], ["Si", 0.875, 0.375, 0.1171], ["Si", 0.625, 0.625, 0.1171], ["Si", 0.875, 0.875, 0.1171], ["Si", 0.9948, 0.0051, 0.0766], ["Si", 0.2501, 0.2512, 0.0786], ["Si", 0.9994, 0.4983, 0.0796], ["Si", 0.2499, 0.7512, 0.077], ["Si", 0.5039, 0.0003, 0.0796], ["Si", 0.7493, 0.2514, 0.077], ["Si", 0.5047, 0.4975, 0.0758], ["Si", 0.7498, 0.7504, 0.0774], ["Si", 0.1201, 0.3722, 0.0401], ["Si", 0.3867, 0.1327, 0.042], ["Si", 0.1228, 0.8833, 0.0382], ["Si", 0.3802, 0.6265, 0.0375], ["Si", 0.6355, 0.3765, 0.0348], ["Si", 0.8709, 0.1309, 0.0355], ["Si", 0.6313, 0.8859, 0.0387], ["Si", 0.8708, 0.6143, 0.0403], ["Si", 0.9777, 0.2745, 0.9969], ["Si", 0.2797, 0.9958, 0.0042], ["Si", 0.0117, 0.7262, 0.0051], ["Si", 0.2237, 0.5193, 0.0034], ["Si", 0.518, 0.2367, 0.9979], ["Si", 0.7285, 0.0295, 0.9939], ["Si", 0.4864, 0.7832, 0.0014], ["Si", 0.7852, 0.4754, 0.9923], ["Y", 0.2685, 0.7294, 0.8443], ["O", 0.4398, 0.6835, 0.8765], ["O", 0.2021, 0.9649, 0.5341], ["O", 0.4643, 0.4553, 0.4356], ["Ba", 0.4132, 0.458, 0.8351], ["Ba", 0.037, 0.8129, 0.5513], ["N", 0.4277, 0.7624, 0.6007], ["Y", 0.078, 0.4707, 0.8221], ["Y", 0.4221, 0.8789, 0.764], ["O", 0.2524, 0.2891, 0.4306], ["O", 0.4608, 0.1427, 0.8738], ["O", 0.6872, 0.6078, 0.8182], ["O", 0.6117, 0.3093, 0.4861], ["Y", 0.1989, 0.1744, 0.5356], ["Ba", 0.3332, 0.2797, 0.7354], ["O", 0.9321, 0.4221, 0.8696], ["O", 0.6769, 0.5812, 0.4985], ["O", 0.3731, 0.2014, 0.5019], ["O", 0.2032, 0.8747, 0.8826], ["Ba", 0.4366, 0.7247, 0.6717], ["O", 0.0486, 0.2017, 0.9615], ["O", 0.1614, 0.2598, 0.8911], ["N", 0.7814, 0.4272, 0.7025], ["N", 0.2801, 0.7663, 0.6103], ["Y", 0.5473, 0.1018, 0.8183], ["O", 0.8966, 0.3507, 0.5055], ["O", 0.39, 0.6277, 0.5146], ["Ba", 0.5258, 0.7887, 0.4705], ["O", 0.0594, 0.1318, 0.4891], ["Ba", 0.8426, 0.072, 0.4901], ["Y", 0.7884, 0.0018, 0.8805], ["O", 0.7356, 0.8015, 0.8874], ["O", 0.9003, 0.432, 0.7872], ["O", 0.9108, 0.5475, 0.5923], ["O", 0.0593, 0.741, 0.4871], ["O", 0.8924, 0.9614, 0.6732], ["Ba", 0.2114, 0.0789, 0.8471], ["O", 0.4163, 0.0855, 0.7719], ["O", 0.9765, 0.9477, 0.4277], ["O", 0.7269, 0.5584, 0.9581], ["O", 0.3683, 0.8787, 0.994], ["O", 0.2773, 0.81, 0.7272], ["Y", 0.2471, 0.6082, 0.7482], ["Ba", 0.2296, 0.5609, 0.4668], ["Ba", 0.0502, 0.5578, 0.9224], ["O", 0.2598, 0.0551, 0.9612], ["O", 0.5256, 0.939, 0.5376], ["Ba", 0.0573, 0.9528, 0.9391], ["O", 0.9507, 0.7544, 0.9627], ["O", 0.8497, 0.96, 0.5575], ["O", 0.4531, 0.02, 0.4354], ["O", 0.1794, 0.4921, 0.5922], ["O", 0.8249, 0.2625, 0.4296], ["O", 0.624, 0.1411, 0.4066], ["Ba", 0.0778, 0.6364, 0.6381], ["Y", 0.7559, 0.8301, 0.6952], ["Y", 0.2491, 0.259, 0.9463], ["Y", 0.9599, 0.747, 0.4374], ["Y", 0.7411, 0.7582, 0.9476], ["O", 0.3422, 0.1317, 0.5844], ["Y", 0.9238, 0.5334, 0.7319], ["O", 0.1249, 0.6313, 0.9933], ["O", 0.0988, 0.6616, 0.7998], ["Y", 0.3458, 0.5937, 0.5753], ["O", 0.3975, 0.5193, 0.7169], ["O", 0.6208, 0.13, 0.9795], ["Y", 0.773, 0.4326, 0.4674], ["O", 0.5931, 0.4161, 0.8814], ["O", 0.1498, 0.3746, 0.5094], ["Ba", 0.6587, 0.7848, 0.5744], ["Ba", 0.478, 0.5442, 0.9377], ["O", 0.759, 0.7822, 0.4335], ["Y", 0.5817, 0.2469, 0.9106], ["Ba", 0.7887, 0.2481, 0.7448], ["Ba", 0.6041, 0.5761, 0.747], ["O", 0.312, 0.7678, 0.4286], ["O", 0.9756, 0.0589, 0.8786], ["Ba", 0.8965, 0.0918, 0.6127], ["O", 0.3975, 0.6793, 0.7924], ["N", 0.4504, 0.2924, 0.9585], ["Ba", 0.1309, 0.9616, 0.693], ["O", 0.2412, 0.4612, 0.9603], ["O", 0.2012, 0.1673, 0.6884], ["Y", 0.0464, 0.3025, 0.4617], ["O", 0.2288, 0.4163, 0.7859], ["O", 0.7619, 0.1976, 0.8887], ["N", 0.8919, 0.3788, 0.9722], ["N", 0.1126, 0.644, 0.4028], ["Y", 0.355, 0.9312, 0.5722], ["O", 0.111, 0.1289, 0.4024], ["O", 0.7, 0.9664, 0.8257], ["Y", 0.0173, 0.4159, 0.558], ["Ba", 0.2488, 0.2891, 0.6301], ["Y", 0.5243, 0.4775, 0.5128], ["Ba", 0.7206, 0.4987, 0.6322], ["Y", 0.7474, 0.4206, 0.8381], ["O", 0.1006, 0.5627, 0.7055], ["Ba", 0.8853, 0.7621, 0.807], ["O", 0.2013, 0.5533, 0.866], ["O", 0.5786, 0.8331, 0.7277], ["O", 0.6135, 0.6208, 0.4066], ["Y", 0.4551, 0.2425, 0.4494], ["Y", 0.9549, 0.2529, 0.9032], ["O", 0.6354, 0.2896, 0.8017], ["Ba", 0.4182, 0.918, 0.9159], ["O", 0.7807, 0.972, 0.9529], ["O", 0.6859, 0.7246, 0.6491], ["N", 0.5451, 0.7614, 0.9582], ["O", 0.8413, 0.7153, 0.7386], ["Ba", 0.5418, 0.1738, 0.549], ["O", 0.4992, 0.4559, 0.574], ["O", 0.4365, 0.9037, 0.8293], ["Ba", 0.2162, 0.9671, 0.4603], ["O", 0.0644, 0.2361, 0.5829], ["O", 0.9543, 0.4947, 0.4335], ["Y", 0.5838, 0.7631, 0.8436]]}, "structure_after_r2scan": {"lattice_angstrom": [[10.88, 0.0, 0.0], [0.0, 10.88, 0.0], [0.0, 0.0, 34.826]], "sites_fractional": [["Si", 0.021, 0.0125, 0.3872], ["Si", 0.2194, 0.2324, 0.3876], ["Si", 0.0161, 0.5245, 0.3903], ["Si", 0.2393, 0.7261, 0.3891], ["Si", 0.5167, 0.0302, 0.3914], ["Si", 0.7462, 0.2215, 0.3907], ["Si", 0.5138, 0.5091, 0.394], ["Si", 0.7127, 0.7282, 0.3912], ["Si", 0.1148, 0.3759, 0.3508], ["Si", 0.3751, 0.1315, 0.3513], ["Si", 0.1374, 0.8753, 0.3506], ["Si", 0.3744, 0.6121, 0.3517], ["Si", 0.6325, 0.3732, 0.3552], ["Si", 0.8731, 0.1132, 0.3496], ["Si", 0.6137, 0.8746, 0.3533], ["Si", 0.8681, 0.6277, 0.3526], ["Si", 0.9944, 0.2471, 0.3119], ["Si", 0.2543, 0.0029, 0.3115], ["Si", 1.0, 0.7523, 0.3134], ["Si", 0.2475, 0.495, 0.3119], ["Si", 0.5035, 0.2556, 0.3132], ["Si", 0.7443, 0.9921, 0.3121], ["Si", 0.494, 0.7464, 0.313], ["Si", 0.7488, 0.4992, 0.313], ["Si", 0.125, 0.125, 0.2733], ["Si", 0.375, 0.375, 0.2733], ["Si", 0.125, 0.625, 0.2733], ["Si", 0.375, 0.875, 0.2733], ["Si", 0.625, 0.125, 0.2733], ["Si", 0.875, 0.375, 0.2733], ["Si", 0.625, 0.625, 0.2733], ["Si", 0.875, 0.875, 0.2733], ["Si", 0.0, 0.0, 0.2343], ["Si", 0.25, 0.25, 0.2343], ["Si", 0.0, 0.5, 0.2343], ["Si", 0.25, 0.75, 0.2343], ["Si", 0.5, 0.0, 0.2343], ["Si", 0.75, 0.25, 0.2343], ["Si", 0.5, 0.5, 0.2343], ["Si", 0.75, 0.75, 0.2343], ["Si", 0.125, 0.375, 0.1952], ["Si", 0.375, 0.125, 0.1952], ["Si", 0.125, 0.875, 0.1952], ["Si", 0.375, 0.625, 0.1952], ["Si", 0.625, 0.375, 0.1952], ["Si", 0.875, 0.125, 0.1952], ["Si", 0.625, 0.875, 0.1952], ["Si", 0.875, 0.625, 0.1952], ["Si", 0.0, 0.25, 0.1562], ["Si", 0.25, 0.0, 0.1562], ["Si", 0.0, 0.75, 0.1562], ["Si", 0.25, 0.5, 0.1562], ["Si", 0.5, 0.25, 0.1562], ["Si", 0.75, 0.0, 0.1562], ["Si", 0.5, 0.75, 0.1562], ["Si", 0.75, 0.5, 0.1562], ["Si", 0.125, 0.125, 0.1171], ["Si", 0.375, 0.375, 0.1171], ["Si", 0.125, 0.625, 0.1171], ["Si", 0.375, 0.875, 0.1171], ["Si", 0.625, 0.125, 0.1171], ["Si", 0.875, 0.375, 0.1171], ["Si", 0.625, 0.625, 0.1171], ["Si", 0.875, 0.875, 0.1171], ["Si", 0.9962, 0.0034, 0.0769], ["Si", 0.251, 0.2501, 0.0786], ["Si", 0.0003, 0.4972, 0.0796], ["Si", 0.2508, 0.7497, 0.0771], ["Si", 0.5045, 0.9996, 0.0798], ["Si", 0.7499, 0.2504, 0.0772], ["Si", 0.5051, 0.4965, 0.0761], ["Si", 0.7507, 0.7497, 0.0776], ["Si", 0.1207, 0.3694, 0.0402], ["Si", 0.387, 0.1316, 0.042], ["Si", 0.1237, 0.8812, 0.0384], ["Si", 0.3813, 0.6247, 0.0377], ["Si", 0.6349, 0.3751, 0.0351], ["Si", 0.8728, 0.1289, 0.0362], ["Si", 0.6317, 0.8835, 0.0392], ["Si", 0.8708, 0.6137, 0.0405], ["Si", 0.9788, 0.2719, 0.9973], ["Si", 0.2818, 0.9915, 0.0049], ["Si", 0.0142, 0.7237, 0.0055], ["Si", 0.2251, 0.5167, 0.004], ["Si", 0.52, 0.2331, 0.998], ["Si", 0.7308, 0.026, 0.9949], ["Si", 0.4882, 0.7804, 0.0017], ["Si", 0.7852, 0.4745, 0.9933], ["Y", 0.2706, 0.7243, 0.8456], ["O", 0.4436, 0.679, 0.8772], ["O", 0.2064, 0.9521, 0.5352], ["O", 0.4665, 0.4529, 0.4352], ["Ba", 0.4192, 0.4561, 0.8352], ["Ba", 0.0363, 0.7984, 0.5537], ["N", 0.4392, 0.7425, 0.5993], ["Y", 0.0825, 0.4669, 0.8223], ["Y", 0.4173, 0.8757, 0.7662], ["O", 0.2567, 0.2884, 0.4296], ["O", 0.4731, 0.1379, 0.8734], ["O", 0.6886, 0.6017, 0.8178], ["O", 0.6138, 0.3006, 0.4844], ["Y", 0.203, 0.1603, 0.5378], ["Ba", 0.3329, 0.2749, 0.7367], ["O", 0.9366, 0.414, 0.8694], ["O", 0.6898, 0.5733, 0.4943], ["O", 0.3702, 0.1851, 0.5008], ["O", 0.2092, 0.8704, 0.884], ["Ba", 0.4387, 0.732, 0.6722], ["O", 0.0485, 0.1995, 0.9616], ["O", 0.1684, 0.2523, 0.8921], ["N", 0.7883, 0.4354, 0.7024], ["N", 0.2998, 0.7448, 0.6075], ["Y", 0.5549, 0.0963, 0.818], ["O", 0.9044, 0.3356, 0.5065], ["O", 0.3951, 0.6248, 0.513], ["Ba", 0.5306, 0.7945, 0.4718], ["O", 0.0666, 0.1232, 0.49], ["Ba", 0.8467, 0.0776, 0.4981], ["Y", 0.7926, 0.9947, 0.8806], ["O", 0.7394, 0.7945, 0.8881], ["O", 0.9057, 0.4317, 0.7875], ["O", 0.9331, 0.5561, 0.5909], ["O", 0.0597, 0.7399, 0.4866], ["O", 0.8696, 0.9972, 0.6879], ["Ba", 0.2235, 0.0759, 0.846], ["O", 0.4103, 0.0835, 0.7753], ["O", 0.9824, 0.943, 0.4268], ["O", 0.7268, 0.5548, 0.9585], ["O", 0.3698, 0.8747, 0.9939], ["O", 0.275, 0.8065, 0.7291], ["Y", 0.2516, 0.6063, 0.7493], ["Ba", 0.2286, 0.5616, 0.4677], ["Ba", 0.05, 0.5503, 0.9228], ["O", 0.2601, 0.0513, 0.9621], ["O", 0.532, 0.9306, 0.5359], ["Ba", 0.0629, 0.9474, 0.938], ["O", 0.9538, 0.7513, 0.963], ["O", 0.8558, 0.9508, 0.5611], ["O", 0.4543, 0.0144, 0.4337], ["O", 0.1949, 0.4708, 0.5937], ["O", 0.8247, 0.2534, 0.429], ["O", 0.6239, 0.136, 0.404], ["Ba", 0.1046, 0.6268, 0.6396], ["Y", 0.7516, 0.8415, 0.7005], ["Y", 0.2517, 0.2551, 0.9476], ["Y", 0.9574, 0.7456, 0.4377], ["Y", 0.7441, 0.7545, 0.9483], ["O", 0.3441, 0.1164, 0.5847], ["Y", 0.9295, 0.5363, 0.7332], ["O", 0.1274, 0.6292, 0.9935], ["O", 0.1022, 0.6571, 0.8009], ["Y", 0.3588, 0.5719, 0.5735], ["O", 0.4023, 0.5258, 0.7161], ["O", 0.6235, 0.1266, 0.9811], ["Y", 0.7841, 0.4182, 0.4676], ["O", 0.599, 0.4119, 0.8807], ["O", 0.157, 0.3706, 0.5103], ["Ba", 0.6682, 0.7865, 0.577], ["Ba", 0.481, 0.541, 0.9377], ["O", 0.7582, 0.7846, 0.4321], ["Y", 0.5889, 0.2447, 0.9104], ["Ba", 0.7978, 0.2425, 0.74], ["Ba", 0.6107, 0.573, 0.7458], ["O", 0.3139, 0.7638, 0.4281], ["O", 0.9793, 0.0525, 0.8781], ["Ba", 0.9062, 0.0828, 0.6192], ["O", 0.3993, 0.6776, 0.7941], ["N", 0.4543, 0.2873, 0.9581], ["Ba", 0.1041, 0.9694, 0.7104], ["O", 0.2446, 0.4589, 0.961], ["O", 0.1922, 0.1627, 0.6935], ["Y", 0.0583, 0.2939, 0.4633], ["O", 0.237, 0.4168, 0.787], ["O", 0.7675, 0.1881, 0.8904], ["N", 0.8922, 0.378, 0.9743], ["N", 0.1124, 0.642, 0.4023], ["Y", 0.3632, 0.9159, 0.5713], ["O", 0.1147, 0.1271, 0.4016], ["O", 0.7011, 0.9555, 0.8268], ["Y", 0.0283, 0.408, 0.5594], ["Ba", 0.2461, 0.2655, 0.6326], ["Y", 0.5301, 0.4772, 0.5056], ["Ba", 0.741, 0.5065, 0.634], ["Y", 0.7537, 0.4153, 0.8363], ["O", 0.1066, 0.5574, 0.7075], ["Ba", 0.8894, 0.7633, 0.8075], ["O", 0.2032, 0.5485, 0.8673], ["O", 0.5754, 0.8288, 0.7318], ["O", 0.6117, 0.6219, 0.4048], ["Y", 0.4553, 0.2313, 0.45], ["Y", 0.9612, 0.2437, 0.9023], ["O", 0.6455, 0.2798, 0.8009], ["Ba", 0.4238, 0.9159, 0.9152], ["O", 0.7827, 0.967, 0.9544], ["O", 0.6954, 0.7353, 0.6522], ["N", 0.5474, 0.7592, 0.9584], ["O", 0.8465, 0.7196, 0.7397], ["Ba", 0.5403, 0.1824, 0.5518], ["O", 0.5058, 0.4328, 0.5654], ["O", 0.4391, 0.9004, 0.8311], ["Ba", 0.2175, 0.9576, 0.4623], ["O", 0.0661, 0.2265, 0.5836], ["O", 0.9621, 0.4824, 0.4334], ["Y", 0.5867, 0.758, 0.8432]]}, "definitions": "The barrier for holes is the channel's valence edge less the insulator's, and that for electrons is the insulator's conduction edge less the channel's. By our own rule, the glass's valence edge passes over one filled level for every 20 anions, which in oxides usually puts it 0.2 to 0.7 eV under the highest, and with nitrogen can put it further. Its conduction edge passes over up to as many empty levels that are spread over fewer than ten atoms.", "run_times": ["r²SCAN and HSE06 on the channel's crystal in our DFT code (8 atoms): 26 s on 16 vCPUs (Intel Xeon).", "melt, quench and vibrations of the glass with PET-MAD, 6 runs (92 atoms): 1,623 to 1,756 s each on 4 vCPUs (AMD EPYC).", "r²SCAN relaxation of the glass in our DFT code, 6 runs (92 atoms): 208 to 946 s each on 16 vCPUs (AMD EPYC, Intel Xeon).", "levels of the glass in our DFT code, once with HSE06 and twice with dielectric-dependent PBE0, 6 runs (92 atoms): 275 to 505 s each on 16 vCPUs (AMD EPYC, Intel Xeon).", "melt and quench of the insulator on the channel with PET-MAD, 10 runs (204 atoms): 777 to 1,339 s each on 16 vCPUs (AMD EPYC).", "r²SCAN relaxation of the stack in our DFT code, 10 runs (204 atoms): 144 to 577 s each on 16 vCPUs (AMD EPYC, Intel Xeon)."]}